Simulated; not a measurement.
{"guest": "N", "face": "NiAl(110)", "about": "N in place of Al, from the face inwards. That bears on whether it gathers at the face of a growing film of NiAl, or is buried in it. The face was cut from the crystal with a = 2.88 Å, with Al and Ni outermost.", "method": "Plane-wave PAW DFT in VASP 6.6.1, with its usual datasets at 450 eV. rev-vdW-DF2 made the structures, from the proposals of the learned potential PET-MAD. RPBE, BEEF-vdW and r²SCAN+rVV10 are single points on those, with all lengths scaled to each one's own lattice. The face is an ideal one, in a small cell with no other defect, and energies are electronic unless they say otherwise. The slab is Al36Ni36, 10.3 Å thick with its lowest 24 atoms held, in a cell of 0.70 nm² by 23.7 Å. Its k-mesh is 3×3 for structures and 4×4 shifted for energies, which are extrapolated from a Gaussian smearing of 0.2 eV, and have a dipole correction. The slab's runs have no spin, and each state was tested for a magnet from one start in rev-vdW-DF2. Against rev-vdW-DF2's, lengths are +1.3% in RPBE, +0.7% in BEEF-vdW, -0.7% in r²SCAN+rVV10. The guest is counted from NH3 less 3/2 H2, in the gas, and the atom that it replaces from solid Al, which needn't be in equilibrium with this compound.", "search": "One Al atom was replaced in each of 3 of its planes. At each site, PET-MAD relaxed 32 starts up to 1.5 Å off the site, and DFT the lowest one or two that stayed within 2.4 Å of it and left the other atoms on theirs. Any structure in which whole planes of the film had slid was set aside, even if lower, since these values are for the unfaulted film. The guest may be lower between the atoms, on top of the face, or where a neighbour has filled the site, none of which is sought here, and nor is any barrier.", "known_errors": ["Our check against measurements, mostly quoted ones, had only lone atoms in pure metals, with no halogen and only two on a lattice site. It added the interstitials' zero-point energies. For the deepest H's energy against the enthalpy of solution in the bulk, in 14 cases (H), rev-vdW-DF2 was off by a mean 0.11 eV (24% of their mean size), and by 21% in the changes between them, which met our mark. The first figure is 42% in RPBE, 52% in BEEF-vdW and 23% in r²SCAN+rVV10. For the face's state against the deepest, beside the enthalpy of segregation, in 15 cases (C, S, Si and H), rev-vdW-DF2 was off by a mean 0.29 eV (23% of their mean size), and by 56% in the changes between them, which missed our mark. The first figure is 25% in RPBE, 25% in BEEF-vdW and 30% in r²SCAN+rVV10. Those on a lattice site were off by 0.70 eV (50%) and 0.75 eV (79%), against measurements that we had marked beforehand as weak.", "In random samples, the differences between a case's states and tops moved by a mean 0.01 eV (1% of their mean size) and at most 0.10 eV, in 174 cases, with two more k-points each way in rev-vdW-DF2. Lone atoms' formation energies then moved by a mean 0.01 eV (1% of their mean size) and at most 0.14 eV, in 171 cases. The Bader charges' grid wasn't tested.", "Our DFT code, a second code with its own datasets, differed on the energies between states and tops by a mean 0.02 eV (1% of their mean size) and at most 0.14 eV, in 122 cases, and in r²SCAN+rVV10 by a mean 0.02 eV (1% of their mean size) and at most 0.15 eV, in 122 cases. It didn't repeat the formation energies.", "On lattice sites, a larger slab moved those differences in rev-vdW-DF2 by a mean 0.11 eV (13% of their mean size) and at most 0.53 eV, in 18 cases, and the formation energies by a mean 0.09 eV (5% of their mean size) and at most 0.59 eV, in 20 cases.", "Between the atoms, a larger slab moved those differences in rev-vdW-DF2 by a mean 0.08 eV (4% of their mean size) and at most 0.37 eV, in 9 cases, and the formation energies by a mean 0.05 eV (4% of their mean size) and at most 0.20 eV, in 9 cases.", "With three times the starts, on the same potential, 1 of 119 states and 1 of 15 tops were new or over 0.05 eV lower."], "sites": [{"site_under_the_outermost_atoms_Å": 0.0, "the_guest_lies": "beside or over the vacancy, rather than in it", "formation_energy_eV": {"rev-vdW-DF2": 2.77, "RPBE": 3.02, "BEEF-vdW": 2.87, "r²SCAN+rVV10": 3.15, "range": "0.38 eV, 13% of their mean size", "signs": "agree"}, "energy_over_that_at_4.2_Å_eV": {"rev-vdW-DF2": -1.41, "RPBE": -1.55, "BEEF-vdW": -1.57, "r²SCAN+rVV10": -1.58, "range": "0.17 eV, 11% of their mean size", "signs": "agree"}, "in_rev-vdW-DF2": {"move_off_the_site_Å": 2.34, "height_over_the_clean_face's_outermost_atoms_Å": 0.14, "nearest_neighbours_Å": {"Ni": [1.81, 1.82], "Al": [1.89, 2.05]}, "bader_charge_e": -1.61, "largest_move_of_a_film_atom_Å": 0.37, "it_and_its_neighbours_Å": "N 0.00 0.00 0.14; Ni -0.38 1.76 -0.09; Ni 0.82 -1.60 -0.09; Al -1.78 -0.63 0.03; Al 0.34 0.12 -1.87"}}, {"site_under_the_outermost_atoms_Å": 2.1, "the_guest_lies": "beside or over the vacancy, rather than in it", "formation_energy_eV": {"rev-vdW-DF2": 3.63, "RPBE": 4.1, "BEEF-vdW": 3.96, "r²SCAN+rVV10": 4.03, "range": "0.47 eV, 12% of their mean size", "signs": "agree"}, "energy_over_that_at_4.2_Å_eV": {"rev-vdW-DF2": -0.54, "RPBE": -0.48, "BEEF-vdW": -0.48, "r²SCAN+rVV10": -0.7, "range": "0.22 eV, 40% of their mean size", "signs": "agree"}, "in_rev-vdW-DF2": {"move_off_the_site_Å": 1.61, "height_over_the_clean_face's_outermost_atoms_Å": -0.93, "nearest_neighbours_Å": {"Ni": [1.86, 1.86, 1.99, 2.0], "Al": [1.88]}, "bader_charge_e": -1.39, "largest_move_of_a_film_atom_Å": 0.55, "it_and_its_neighbours_Å": "N 0.00 0.00 -0.93; Ni -0.41 -1.71 -0.33; Ni -1.40 1.07 -0.32; Al 1.32 0.47 0.32; Ni 0.42 1.56 -2.09; Ni 1.31 -0.96 -2.10"}}, {"site_under_the_outermost_atoms_Å": 4.2, "the_guest_lies": "beside or over the vacancy, rather than in it", "formation_energy_eV": {"rev-vdW-DF2": 4.18, "RPBE": 4.58, "BEEF-vdW": 4.44, "r²SCAN+rVV10": 4.73, "range": "0.55 eV, 12% of their mean size", "signs": "agree"}, "in_rev-vdW-DF2": {"move_off_the_site_Å": 2.12, "height_over_the_clean_face's_outermost_atoms_Å": -3.07, "nearest_neighbours_Å": {"Ni": [1.84, 1.87], "Al": [1.92, 1.92, 1.93]}, "bader_charge_e": -1.91, "largest_move_of_a_film_atom_Å": 0.51, "it_and_its_neighbours_Å": "N 0.00 0.00 -3.07; Ni 1.32 0.35 -1.82; Ni -1.15 -0.57 -4.42; Al 0.51 1.49 -4.15; Al -0.30 -1.69 -2.21; Al -1.37 0.97 -2.10"}}], "doubts": ["Some of these results are doubtful; see the notes after them."], "notes_on_the_results": {"doubts": ["The state at 2.1 Å isn't the lowest that was found. A structure with the guest over 2.4 Å from the site lies 0.81 eV lower, in rev-vdW-DF2 on the structures' mesh, and such structures weren't sought for themselves."]}, "run_times": ["rev-vdW-DF2 single points on a crystal at several volumes in VASP, 2 runs (1 to 2 atoms): 364 to 381 s each on 16 vCPUs (AMD EPYC).", "RPBE single points on a crystal at several volumes in VASP, 2 runs (1 to 2 atoms): 19 to 28 s each on 16 vCPUs (AMD EPYC).", "BEEF-vdW single points on a crystal at several volumes in VASP, 2 runs (1 to 2 atoms): 347 to 385 s each on 16 vCPUs (AMD EPYC).", "r²SCAN+rVV10 single points on a crystal at several volumes in VASP, 2 runs (1 to 2 atoms): 86 to 100 s each on 16 vCPUs (AMD EPYC).", "a search with the learned potential PET-MAD, 4 runs (72 atoms): 53 to 87 s each on 16 vCPUs (AMD EPYC).", "rev-vdW-DF2 relaxation of a slab in VASP, with the learned potential PET-MAD choosing the steps, 7 runs (72 atoms): 553 to 959 s each on 16 vCPUs (AMD EPYC).", "rev-vdW-DF2 single point on a slab in VASP, with Bader's charges by critic2, 5 runs (72 atoms): 453 to 707 s each on 16 vCPUs (AMD EPYC, Intel Xeon).", "RPBE, BEEF-vdW and r²SCAN+rVV10 single points on a slab in VASP, 4 runs (72 atoms): 2,386 to 4,425 s each on 16 vCPUs (AMD EPYC, Intel Xeon).", "rev-vdW-DF2 test for spin in VASP, 4 runs (72 atoms): 1,270 to 2,714 s each on 16 vCPUs (AMD EPYC).", "rev-vdW-DF2 relaxation of a molecule, and its single points in four functionals, in VASP, 2 runs (2 to 4 atoms): 132 to 197 s each on 16 vCPUs (AMD EPYC, Intel Xeon)."]}